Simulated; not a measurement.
{"formula": "SrLaAu2Ge2", "space_group": "Imm2", "property": "optical response and colour of a metal", "method": {"name": "r²SCAN", "program": "dft", "known_error": "In our tests on 21 metals, its reflectance near 633 nm missed the measured one by 4 percentage points in the median, but by 19 to 28 in copper, TiN and AuAl₂, and in an earlier test by 38 in VN."}, "notes": ["The spectrum is that of independent particles, without local fields or spin–orbit coupling. The free electrons' damping isn't calculated, but taken as 0.1 eV. The transitions between bands are smeared by 0.1 eV, and their lifetimes, which would smooth peaks and dips, are left out.", "A reflectance is a flat surface's at normal incidence, and the colour is that of its mirror reflection in daylight. They and ε are means over polarisations. The film is free-standing and has that mean ε, and the sunlight is AM1.5G. The sphere is far smaller than the wavelength, and a value for a range is a mean over photon energy.", "r²SCAN puts the filled d bands of Au too high, so any transitions from them begin too low, in a true metal by some tenths of an eV. r²SCAN misplaces the f levels of La, so the transitions from or to them are unreliable.", "The lowest plasmon is taken as the first energy at which ε₁ rises through zero with an ε₂ under 2, or under 5 if that zero is sharp. The strongest peak of energy loss can lie far higher. Over 8 eV ε₁ often grazes zero, so the plasmon can be many eV wide, and another zero could have counted. Its energy hasn't been tested against measurement."], "caution": "The crystal's structure or ground state is in some doubt; see the notes after the results.", "structure": {"cell": {"a": 4.438, "b": 8.638, "c": 7.699}, "sites": [["Sr", "2a", 0, 0, 0], ["La", "2b", 0, 0.5, -0.0086], ["Au", "4d", 0, 0.2516, 0.3282], ["Ge", "4d", 0, 0.2386, 0.6618]], "relaxed_in": "r²SCAN", "starting_structure": "a calculated one, made by putting other elements into a structure from the Materials Project or the Crystallography Open Database and relaxing it with the learned potential PET-OMat"}, "values": {"unscreened_plasma_energy_of_free_electrons_eV": 3.08, "least_unscreened_plasma_energy_over_polarisations_eV": 2.89, "polarisation_of_plasmon_and_onset": "none, as they are those of the mean ε", "lowest_plasmon_eV": 12.42, "interband_onset_eV": null, "reflectance_percent": {"450 nm": 35, "550 nm": 44, "633 nm": 52, "650 nm": 53}, "permittivity_at_633_nm": {"ε1": -4.6, "ε2": 11}, "interband_ε2": {"0.5 eV": 35, "0.75 eV": 28, "1 eV": 18, "1.25 eV": 25, "1.5 eV": 26, "2 eV": 11, "3 eV": 7.6, "5 eV": 8.9}, "plasmonic_quality_−ε1/ε2_at_633_nm": 0.4, "colour_CIELAB": {"L*": 73, "a*": 2, "b*": 10, "C*": 11}, "sunlight_absorbed_by_an_opaque_piece_percent": 50, "daylight_through_a_10_nm_film_percent": 42, "width_of_hyperbolic_range_eV": 0.0, "absorption_of_a_small_sphere_in_water_um2_per_um3": {"400 to 700 nm": 21, "700 to 1350 nm": 5.6}, "mean_interband_ε2_from_800_to_2500_nm": 25}, "ground_state": {"method": "r²SCAN", "program": "dft", "energy_above_hull_meV_per_atom": 19, "magnetic_order": "none"}, "notes_on_the_results": {"notes": ["The free electrons' plasma energy is 3.08 eV (3.1 along a, 2.9 along b and 3.2 along c). The mean ε₁ first rises through zero at 0.94 eV, but with an ε₂ of 21 that is too damped to count as a plasmon. The lowest zero that is sharp, or has little loss, is the plasmon at 12.42 eV.", "Up to 8 eV, the mean ε₂ of the transitions between bands has local peaks of 26 at 1.4 eV and 9.7 at 4.8 eV. It is already over 1 at 0.3 eV, the lowest energy that is looked at, so no onset is given. A clear window, in which it stays under 1 just above the plasmon, is looked for only where the plasmon lies under 5 eV.", "At 633 nm, by axis, ε is −8.7 + 14i along a, 2.7 + 6.7i along b and −7.9 + 14i along c. Depending on the polarisation, it reflects 63% along a, 30% along b and 62% along c, a contrast of 34 points by the unrounded values.", "The absorption of a small sphere of it in water has no strong, clear peak between 0.5 and 5 eV, but rises to 54 μm² per μm³ by 5 eV. The sphere's plasmon needs ε₁ near −3.5 and a small ε₂.", "From 1.36 eV to 2.74 eV, ε₁ is negative for one polarisation and positive for another, and that is the widest of several such stretches. But to count as hyperbolic it has to be larger in size than ε₂ in both, and no such range is 0.05 eV wide. Within that stretch it comes nearest at 2.05 eV, where ε is −7.0 + 12i along a, 3.7 + 6.2i along b and −5.7 + 13i along c.", "The remaining notes are on the crystal's structure and ground state.", "The crystal's relaxation moved far from the starting structure."]}, "run_times": {"this_property": ["r²SCAN single point with independent-particle optics (6 atoms, 500 k-points, 250-point k-mesh for the optics, 103 bands, k·p interpolation between the k-points): 2.7 min on 4 vCPUs (AMD EPYC)."]}}